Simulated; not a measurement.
{"formula": "K4CoO4", "space_group": "P4_2/nmc", "property": "relaxed structure and formation energy", "method": {"name": "r²SCAN+U (U = 2.3 eV on Co)", "program": "dft", "known_error": "On oxides and halides with a U in our tests, it missed measured formation enthalpies by 0.03 eV per atom and volumes by 1% on average. Its competing phases and elements may have used any of our builds. Put on one zero, their energies agreed within 0.13 meV per atom in nine of ten, but about one magnetic run in fifty ended in another state."}, "notes": ["A learned potential took the relaxation's first steps, and DFT finished it. No distortion of lower symmetry was looked for, except any that an order of spins or orbitals brings, so the crystal may be unstable against one.", "The hull is built from a list of measured and predicted phases of these elements, in the same method. Most of those were relaxed by a learned potential and then loosely by DFT, which in a few left the potential's cell as it was.", "The energies of the metals with a U, and of O₂, F₂ and Cl₂, each have a shift that is fitted to measured formation enthalpies.", "The formation energy is relative to bcc K, Co's fitted energy and O₂'s fitted energy.", "In our tests on oxides, the gap in r²SCAN with a U missed measured ones by 0.5 eV on average, and was about as often too wide as too narrow.", "r²SCAN+U can choose the wrong magnetic order, or give one to a crystal that really has none."], "values": {"formation_energy_eV_per_atom": -1.434, "energy_above_hull_meV_per_atom": 20, "band_gap_eV": 2.19, "gap_is_direct": false, "least_direct_gap_eV": 2.21, "density_g_per_cm3": 2.92, "volume_Å3_per_atom": 17.64, "magnetic_order": "antiferromagnetic", "kind_of_order_is_decided_in_this_method": true, "net_moment_μB_per_formula_unit": 0.0, "dimensions_of_bonding": 3, "is_polar": false, "nearest_neighbours_Å": {"Co–O": 1.81, "K–O": 2.73}, "neighbours": {"K": "6 O (3 at 2.73, 2 at 2.78 and 1 at 3.30 Å), 1 Co at 3.01 Å and 3 K (1 at 3.20 and 2 at 3.29 Å)", "Co": "4 O at 1.81 Å [CoO₄ tetrahedron]", "O": "1 Co at 1.81 Å and 6 K (3 at 2.73, 2 at 2.78 and 1 at 3.30 Å)"}, "lowest_mixture_of_other_formulas": [{"formula": "K3CoO3", "space_group": "C2/m", "share_of_atoms": 0.778, "formation_energy_eV_per_atom": -1.468, "structure_is_by_analogy": true}, {"formula": "K2O2", "space_group": "Cmce", "share_of_atoms": 0.222, "formation_energy_eV_per_atom": -1.254, "structure_is_from": "the Materials Project"}], "energy_above_that_mixture_meV_per_atom": -14}, "structure": {"origin_choice": 2, "cell": {"a": 7.332, "c": 5.906}, "sites": [["K", "8g", 0.25, 0.0316, 0.6211], ["Co", "2a", 0.75, 0.25, 0.75], ["O", "8g", 0.25, 0.5491, 0.0715]], "relaxed_in": "r²SCAN+U (U = 2.3 eV on Co)", "before_relaxation": {"source": "a calculated one from the Alexandria database", "space_group": "P4_2/nmc", "origin_choice": 2, "cell": {"a": 7.453, "c": 5.977}, "sites": [["K", "8g", 0.25, 0.0306, 0.6169], ["Co", "2a", 0.75, 0.25, 0.75], ["O", "8g", 0.25, 0.5508, 0.0722]]}}, "notes_on_the_results": {"notes": ["The crystal lies 20 meV per atom above another structure of this formula, one built by analogy with a form of K₄CrO₄, in space group P-1. That structure has a formation energy of −1.454 eV per atom and 18.4 Å³ per atom, and is listed with 18 atoms in its primitive cell. On its own mesh of k-points, that structure's gap is 2.1 eV in r²SCAN+U (a full calculation may find another magnetic order, and a gap that differs by about 1 eV).", "The relaxed crystal is itself among the listed phases, one from Alexandria.", "Occupations of the d shells' natural orbitals, out of 1 for each spin, with U = 2.3 eV on Co: Co, majority 1.00 × 2, 0.99 × 3 and minority 0.44 × 3, 0.31 × 2.", "The band gap is indirect, from Z to A. The least direct gap lies at Z."]}, "run_times": {"relaxation_and_ground_state": ["The learned potential PET-OMat, first guess at the structure, which DFT may not use (18 atoms): 11 s on 4 vCPUs (Intel Xeon).", "r²SCAN+U single point, 7 runs (spin-polarised): from 17 s (18 atoms, 36 k-points, light settings) to 42 s (36 atoms, 12 k-points, light settings) on 4 vCPUs (Intel Xeon), summing to 3.0 min.", "r²SCAN+U single point, 6 runs (spin-polarised): from 8 s (36 atoms, 18 k-points, light settings) to 16 s (36 atoms, 12 k-points, light settings) on 16 vCPUs, summing to 73 s.", "r²SCAN+U relaxation (18 atoms, 36 k-points, spin-polarised, 6 steps): 8 s on 16 vCPUs (AMD EPYC).", "r²SCAN+U single point (18 atoms, 24 k-points, light settings): 14 s on 4 vCPUs (Intel Xeon).", "r²SCAN+U single point with band energies, 2 runs (18 atoms, 175 k-points, spin-polarised): 34 s (bands at 22 k-points) and 37 s (bands at 40 k-points) on 16 vCPUs.", "Together these used 54 vCPU-minutes."]}}